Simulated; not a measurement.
{"formula": "RbLiCu2(SO4)2(OH)·H2O", "space_group": "Cm", "property": "Bader charges", "method": {"name": "r²SCAN+U (U = 3 eV on Cu), with Bader's analysis of the density", "program": "our DFT code", "known_error": "In our tests on over 100 crystals, our DFT code's and VASP's mean charges of an element differed by 0.01 e in the median, and by about 0.3 e at most, in perchlorates, where our DFT code's match a calculation with all the electrons."}, "notes": ["Sites are numbered by element in the order of the structure's list, and are given only where an element's atoms differ by 0.05 e or more.", "A Bader charge is not an oxidation state: in a salt it's usually smaller, and in an alloy it also counts how the atoms share the space.", "Our own script averages the atoms' charges, and gives any maximum of the density on a bond between two like atoms of a non-metal or metalloid to those atoms.", "The remaining notes are on the crystal's structure and ground state.", "In our tests on ten oxides and oxychlorides of divalent Cu, the gap in r²SCAN with a U missed measured ones by 0.4 eV on average, and was from 1.0 too narrow to 0.4 too wide.", "r²SCAN+U can choose the wrong magnetic order, or give one to a crystal that really has none."], "caution": "The crystal's structure or ground state is in some doubt; see the notes after the results.", "structure": {"cell": {"a": 9.685, "b": 6.278, "c": 7.67, "beta": 106.17}, "sites": [["Rb", "2a", -0.0053, 0, -0.0047], ["Li", "2a", 0.3295, 0, 0.7741], ["Cu", "4b", 0.1837, 0.255, 0.451], ["H", "2a", 0.0762, 0, 0.6268], ["H", "2a", 0.7096, 0, 0.1797], ["H", "2a", 0.8561, 0, 0.3286], ["S", "2a", 0.3804, 0, 0.2099], ["S", "2a", 0.5859, 0, 0.7668], ["O", "2a", 0.1588, 0, 0.5802], ["O", "2a", 0.2622, 0, 0.3027], ["O", "2a", 0.3143, 0, 0.0121], ["O", "2a", 0.68, 0, 0.6386], ["O", "2a", 0.6819, 0, 0.953], ["O", "2a", 0.7532, 0, 0.3134], ["O", "4b", -0.0086, 0.3105, 0.7323], ["O", "4b", 0.4683, 0.1943, 0.2646]], "relaxed_in": "r²SCAN+U (U = 3 eV on Cu)", "starting_structure": "a calculated one from the Alexandria database"}, "values": {"mean_charges_e": {"Rb": 0.9, "Li": 0.9, "Cu": 1.04, "H": 0.63, "S": 4.05, "O": -1.39}, "charges_of_unlike_sites_e": {"H1": 0.59, "H2": 0.67, "H3": 0.63, "O1": -1.22, "O2": -1.39, "O3": -1.47, "O4": -1.39, "O5": -1.44, "O6": -1.22, "O7": -1.45, "O8": -1.43}, "mean_basin_volumes_Å3": {"Rb": 24.9, "Li": 3.2, "Cu": 11.8, "H": 2.2, "S": 3.6, "O": 15.8}}, "ground_state": {"method": "r²SCAN+U", "program": "our DFT code", "energy_above_hull_meV_per_atom": 57, "magnetic_order": "ferromagnetic", "kind_of_order_is_decided_in_this_method": false}, "notes_on_the_results": {"notes": ["The remaining notes are on the crystal's structure and ground state.", "Another structure of this formula, one from the Materials Project in space group P1, lies 18 meV per atom below the crystal.", "The lowest calculated mixture of competing phases rests on the fitted energy of Cu, with which that metal's compounds are usually off by 0.1 eV for each of its atoms, and seldom by over 0.3. Alloys and other metal-rich compounds of Cu are left out in r²SCAN+U, and one of them might lower the mixture.", "The magnetic order is undecided, since the lowest states are too close to rank with confidence."]}, "run_times": {"this_property": ["Our DFT code, r²SCAN+U single point with Bader charges (19 atoms, 240 k-points, spin-polarised): 88 s on 16 vCPUs (Intel Xeon)."]}}